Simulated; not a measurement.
{"formula": "MnPd5Cu6", "space_group": "Immm", "property": "plasma frequency and Fermi velocity", "method": {"name": "r²SCAN", "program": "The DFT code and BoltzTraP2 26.3.1", "known_error": "In our tests on 28 metals, its plasma frequencies missed the measured ones by 13% in the median and were mostly too high, most of all in the magnets Fe and FeSn, at 1.7 and 2.6 times the measured."}, "notes": ["BoltzTraP2 interpolated the bands from 1980 irreducible k-points. The sums over the Fermi surface are at 300 K, without spin–orbit coupling. The plasma frequency is Drude's, unscreened. All electrons are taken to have one mean free path λ, which isn't calculated. Correlations that make electrons heavier are left out.", "These are the figures of the magnetic order that is given, and can change much with that order.", "The remaining notes are on the crystal's structure and ground state.", "r²SCAN can give a metal moments that are too large, or that the real one lacks, and can choose the wrong order."], "structure": {"cell": {"a": 3.945, "b": 6.823, "c": 11.833}, "sites": [["Mn", "2a", 0, 0, 0], ["Pd", "2d", 0.5, 0, 0.5], ["Pd", "4i", 0, 0, 0.3305], ["Pd", "4j", 0.5, 0, 0.1591], ["Cu", "4h", 0, 0.2423, 0.5], ["Cu", "8l", 0, 0.2537, 0.1677]], "relaxed_in": "r²SCAN", "starting_structure": "a calculated one from the Alexandria database"}, "values": {"plasma_frequency_eV": 5.1, "rms_fermi_velocity_1e5_m_per_s": 6.84, "resistivity_times_mean_free_path_1e-16_ohm_m2": 13.6, "lowest_plasma_frequency_eV": 4.96, "highest_plasma_frequency_eV": 5.2, "resistivity_times_mean_free_path_along_best_axis_1e-16_ohm_m2": 13.0, "resistivity_times_mean_free_path_along_worst_axis_1e-16_ohm_m2": 14.6}, "ground_state": {"method": "r²SCAN", "program": "dft", "energy_above_hull_meV_per_atom": 44, "magnetic_order": "antiferromagnetic"}, "notes_on_the_results": {"notes": ["The plasma frequency is 5.20 eV along a, 5.14 along b and 4.96 along c, with a root mean square of 5.10. On their own k-mesh, these sums have 0.28 states per eV and atom at the Fermi level.", "The resistivity times λ is 13.0 × 10⁻¹⁶ Ω m² along b, 13.3 along a and 14.6 along c, with a harmonic mean of 13.6."]}, "run_times": {"this_property": ["r²SCAN single point with band energies, 28 runs (24 atoms, 270 k-points, spin-polarised): from 52 s (bands at 54 k-points) to 4.3 min (bands at 180 k-points) on 16 vCPUs, summing to 51 min.", "BoltzTraP2, band interpolation and Boltzmann transport, 5 runs (24 atoms): from 11 s (22 bands, 54 irreducible k-points) to 32 s (24 bands, 1,980 irreducible k-points) on 4 vCPUs (AMD EPYC), summing to 80 s.", "Together these used 14 vCPU-hours."]}}